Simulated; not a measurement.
{"material": "Pd₃Sn on AlAs(110)", "family": "metallic compounds on III–V and II–VI semiconductors", "design": {"semiconductor": "AlAs", "face": "(110)", "contact": "Pd3Sn"}, "name": "Pd₃Sn on AlAs(110)", "semiconductor": "AlAs", "semiconductor_face": "(110)", "contact": "Pd3Sn", "contact_structure": "relaxed from COD 9004160", "contact_space_group": "Pm-3m", "spin": "none, so any magnetic order is left out", "terminating_element": null, "segregated_element": null, "method": "Periodic cells of alternating semiconductor and contact, each with two interfaces and its own orientation of the contact, which takes the strain. The learned potential PET-MAD chose each cell's endings and arrangement. Our DFT code then relaxed all but the semiconductor's middle in r²SCAN (PAW, 480 eV). A barrier joins r²SCAN's Fermi level to the bulk's HSE06 band edges through the electrostatic potential in that middle, with spin–orbit coupling in the valence edge. It and the interface energy are means of the cell's two interfaces. The interface energy is against the bulk semiconductor and the strained contact, whose strain energy is the learned potential's, at the chemical potentials given, which are in the middle of any range that is left free, and against the pure element for any added atoms. That with no reservoir has each cell at the potentials that favour it least, of those that the two crystals allow. A relaxation has settled once its forces are under 0.12 eV/Å and the next step promises under 0.03 eV, or once they are under 0.35 eV/Å and two steps have gained under 0.03 eV.", "check_against_measurements": {"summary": "This method failed its comparison with measurements on such contacts. Against 47 published barriers of cleanly laid contacts on III–V crystals, nearly all pure metals and two on an antimony-covered face, it was 0.30 eV off (root mean square), and 0.19 eV too low on average. The difference between two contacts on one crystal was 0.22 eV off, which is worse than the 0.17 eV of predicting none, though the difference between two semiconductors under one metal did beat that. These compounds, the ordered alloys and interface energies are unchecked. So these values are this method's, and aren't known to be a real contact's.", "properties": {}}, "notes": ["arsenic's chemical potential is against its layers as r²SCAN relaxed them, which lie much further apart than in grey arsenic", "every interface is clean and at 0 K; the search lets the outer 3 to 4 Å of each crystal mix, which for a reactive metal can take up most or all of the contact, as that may be only 11 Å thick", "the search is short and can miss the lowest arrangement, and the barriers have no image lowering or band bending", "the k-mesh is shifted to leave out the zone's centre, so states at a band's very edge aren't sampled; a negative barrier means that the Fermi level lies in the band, and its size is rough", "VASP supplied the band edges' small steps from the k-mesh to the true extrema, and the spin–orbit shift"], "caution": "Some of these results are doubtful; see the notes after them.", "electron_barrier_eV": 1.03, "hole_barrier_eV": 0.96, "hse06_band_gap_eV": 1.99, "interface_energy_J_per_m2": 0.56, "interface_energy_with_no_reservoir_J_per_m2": 1.11, "values_are": "means over the cells", "cells_without_a_result": 0, "barrier_standard_error_eV": 0.08, "barrier_standard_error_is": "from the 0.14 eV by which such a contact's cells usually scatter", "chemical_potentials_against_the_elements_eV": {"Al": -0.63, "As": -0.63, "Pd": -0.36, "Sn": -1.08}, "cells": [{"contact_face": "(110)", "contact_strains_percent": [0.3, 0.3], "area_angstrom2": 45.6, "formula": "Al26As26Pd30Sn8", "electron_barrier_eV": 1.08, "hole_barrier_eV": 0.91, "interface_energy_J_per_m2": 0.51, "k_mesh": [4, 4, 1], "largest_force_eV_per_angstrom": 0.039, "relaxation_settled": true, "thickest_mixed_layer_angstrom": 0.0, "contact_atoms": 38, "contact_atoms_over_3.6_angstrom_from_the_semiconductors": 22, "structure_from_the_learned_potential": {"lattice_angstrom": [[4.014, 5.676, 0.0], [-4.014, 5.676, 0.0], [-0.009, 2.827, 38.996]], "species": ["Pd", "Pd", "Pd", "Pd", "Sn", "Sn", "Pd", "Pd", "Pd", "Pd", "Pd", "Pd", "Al", "Al", "Pd", "As", "As", "As", "As", "Al", "Al", "Al", "Al", "As", "As", "Al", "As", "Al", "As", "Al", "As", "Al", "As", "Al", "As", "Al", "As", "Al", "As", "Al", "As", "Al", "As", "Al", "As", "Al", "As", "Al", "As", "Al", "As", "Al", "As", "As", "As", "Al", "Al", "Al", "Al", "As", "As", "As", "As", "Pd", "Al", "Al", "Pd", "Pd", "Pd", "Pd", "Pd", "Pd", "Sn", "Sn", "Pd", "Pd", "Pd", "Pd", "Pd", "Pd", "Sn", "Sn", "Pd", "Pd", "Pd", "Pd", "Pd", "Pd", "Sn", "Sn"], "cartesian_positions_angstrom": [[-0.005, 6.0, -16.672], [0.017, 0.324, -16.672], [0.001, 3.161, -16.645], [0.009, 8.838, -16.643], [2.012, 4.565, -15.292], [-2.0, 4.576, -15.271], [2.013, 7.436, -15.247], [-2.0, 7.396, -15.237], [3.935, 6.019, -13.8], [0.091, 6.018, -13.797], [0.043, 3.06, -13.735], [-0.035, 8.736, -13.733], [-2.0, 7.357, -12.699], [2.013, 7.49, -12.664], [-2.003, 4.601, -12.573], [0.685, 4.547, -11.965], [-0.675, 10.228, -11.967], [-2.003, 7.038, -10.162], [2.01, 7.228, -10.099], [0.059, 5.722, -9.899], [-0.053, 11.399, -9.898], [-2.004, 8.466, -8.081], [2.01, 8.545, -8.033], [0.026, 4.225, -7.986], [-0.021, 9.902, -7.987], [0.0, 0.0, -6.021], [-2.007, 7.095, -6.021], [0.0, 5.676, -6.021], [2.007, 7.095, -6.021], [2.007, 2.838, -4.014], [0.0, 9.934, -4.014], [2.007, 8.514, -4.014], [0.0, 4.257, -4.014], [0.0, 0.0, -2.007], [-2.007, 7.095, -2.007], [0.0, 5.676, -2.007], [2.007, 7.095, -2.007], [-2.007, 8.514, 0.0], [0.0, 9.934, 0.0], [-2.007, 2.838, 0.0], [0.0, 4.257, 0.0], [0.0, 0.0, 2.007], [-2.007, 7.095, 2.007], [0.0, 5.676, 2.007], [2.007, 7.095, 2.007], [2.007, 2.838, 4.014], [0.0, 9.934, 4.014], [-2.007, 2.838, 4.014], [0.0, 4.257, 4.014], [0.0, 0.0, 6.021], [-2.007, 7.095, 6.021], [0.0, 5.676, 6.021], [2.007, 7.095, 6.021], [0.021, 9.9, 7.986], [-0.025, 4.223, 7.984], [-2.009, 8.543, 8.033], [2.005, 8.465, 8.079], [-0.058, 5.72, 9.895], [0.052, 11.395, 9.898], [-2.01, 7.224, 10.098], [2.005, 7.035, 10.159], [-0.681, 4.552, 11.963], [0.677, 10.223, 11.964], [2.006, 4.584, 12.569], [-2.005, 7.483, 12.661], [2.008, 7.352, 12.696], [-0.046, 3.054, 13.73], [0.042, 8.732, 13.734], [-3.938, 6.014, 13.796], [-0.078, 6.016, 13.797], [-2.008, 7.43, 15.238], [2.007, 7.39, 15.237], [2.007, 4.568, 15.268], [-2.009, 4.558, 15.288], [0.004, 3.153, 16.639], [-0.009, 8.829, 16.641], [0.006, 5.992, 16.67], [-0.01, 0.316, 16.671], [2.004, 4.558, 18.091], [-2.009, 4.563, 18.079], [-2.008, 7.398, 18.087], [2.006, 7.401, 18.086], [-0.002, 5.973, 19.506], [-0.003, 0.297, 19.507], [0.002, 8.812, 19.487], [-0.008, 3.135, 19.486], [-2.01, 7.396, 20.9], [2.004, 7.399, 20.913], [-2.009, 4.559, 20.911], [2.005, 4.561, 20.904]]}, "structure_relaxed_in_r2scan": {"lattice_angstrom": [[4.014, 5.676, 0.0], [-4.014, 5.676, 0.0], [-0.011, 2.828, 38.974]], "species": ["Pd", "Pd", "Pd", "Pd", "Sn", "Sn", "Pd", "Pd", "Pd", "Pd", "Pd", "Pd", "Al", "Al", "Pd", "As", "As", "As", "As", "Al", "Al", "Al", "Al", "As", "As", "Al", "As", "Al", "As", "Al", "As", "Al", "As", "Al", "As", "Al", "As", "Al", "As", "Al", "As", "Al", "As", "Al", "As", "Al", "As", "Al", "As", "Al", "As", "Al", "As", "As", "As", "Al", "Al", "Al", "Al", "As", "As", "As", "As", "Pd", "Al", "Al", "Pd", "Pd", "Pd", "Pd", "Pd", "Pd", "Sn", "Sn", "Pd", "Pd", "Pd", "Pd", "Pd", "Pd", "Sn", "Sn", "Pd", "Pd", "Pd", "Pd", "Pd", "Pd", "Sn", "Sn"], "cartesian_positions_angstrom": [[0.013, 5.992, -16.662], [-0.005, 0.316, -16.662], [0.008, 3.163, -16.645], [-0.0, 8.84, -16.645], [2.011, 4.553, -15.271], [-2.003, 4.574, -15.302], [2.011, 7.462, -15.255], [-2.003, 7.368, -15.26], [3.89, 6.026, -13.781], [0.132, 6.026, -13.78], [0.068, 3.051, -13.737], [-0.061, 8.727, -13.737], [-2.003, 7.337, -12.703], [2.011, 7.526, -12.652], [-2.003, 4.608, -12.656], [0.688, 4.524, -11.948], [-0.68, 10.202, -11.948], [-2.004, 7.022, -10.157], [2.009, 7.232, -10.084], [0.068, 5.726, -9.895], [-0.064, 11.403, -9.894], [-2.005, 8.462, -8.086], [2.008, 8.548, -8.029], [0.027, 4.23, -7.982], [-0.024, 9.907, -7.982], [0.0, 0.0, -6.021], [-2.007, 7.095, -6.021], [0.0, 5.676, -6.021], [2.007, 7.095, -6.021], [2.007, 2.838, -4.014], [0.0, 9.934, -4.014], [2.007, 8.514, -4.014], [0.0, 4.257, -4.014], [0.0, 0.0, -2.007], [-2.007, 7.095, -2.007], [0.0, 5.676, -2.007], [2.007, 7.095, -2.007], [-2.007, 8.514, 0.0], [0.0, 9.934, 0.0], [-2.007, 2.838, 0.0], [0.0, 4.257, 0.0], [0.0, 0.0, 2.007], [-2.007, 7.095, 2.007], [0.0, 5.676, 2.007], [2.007, 7.095, 2.007], [2.007, 2.838, 4.014], [0.0, 9.934, 4.014], [-2.007, 2.838, 4.014], [0.0, 4.257, 4.014], [0.0, 0.0, 6.021], [-2.007, 7.095, 6.021], [0.0, 5.676, 6.021], [2.007, 7.095, 6.021], [0.024, 9.905, 7.982], [-0.029, 4.229, 7.981], [-2.01, 8.547, 8.03], [2.004, 8.46, 8.086], [-0.072, 5.724, 9.895], [0.062, 11.4, 9.896], [-2.012, 7.231, 10.086], [2.002, 7.018, 10.156], [-0.69, 4.521, 11.948], [0.681, 10.197, 11.949], [2.001, 4.591, 12.664], [-2.013, 7.513, 12.659], [2.002, 7.323, 12.701], [-0.077, 3.04, 13.736], [0.065, 8.717, 13.737], [-3.895, 6.016, 13.785], [-0.131, 6.017, 13.784], [-2.013, 7.454, 15.257], [2.001, 7.356, 15.263], [2.001, 4.562, 15.308], [-2.013, 4.543, 15.276], [-0.009, 3.153, 16.647], [-0.003, 8.83, 16.647], [-0.019, 5.983, 16.666], [0.007, 0.307, 16.666], [2.0, 4.567, 18.091], [-2.013, 4.563, 18.088], [-2.013, 7.393, 18.087], [2.001, 7.394, 18.085], [-0.008, 5.98, 19.5], [-0.004, 0.304, 19.5], [-0.003, 8.818, 19.478], [-0.01, 3.142, 19.478], [-2.014, 7.408, 20.885], [2.0, 7.401, 20.894], [-2.013, 4.558, 20.899], [2.0, 4.555, 20.887]]}}, {"contact_face": "(110)", "contact_strains_percent": [0.3, 0.3], "area_angstrom2": 68.4, "formula": "Al42As38Pd46Sn12", "electron_barrier_eV": 1.04, "hole_barrier_eV": 0.95, "interface_energy_J_per_m2": 0.68, "rough_electron_barriers_at_the_semiconductors_upper_and_lower_faces_from_the_field_in_its_middle_eV": [0.85, 1.24], "depth_of_the_deepest_atom_whose_bonding_differs_from_the_bulks_angstrom": 6.0, "k_mesh": [4, 4, 1], "largest_force_eV_per_angstrom": 0.07, "relaxation_settled": true, "thickest_mixed_layer_angstrom": 4.5, "contact_atoms": 58, "contact_atoms_over_3.6_angstrom_from_the_semiconductors": 28, "structure_from_the_learned_potential": {"lattice_angstrom": [[4.014, 5.676, 0.0], [-8.028, 5.676, 0.0], [1.78, 0.989, 39.677]], "species": ["Sn", "Pd", "Sn", "Sn", "Pd", "Pd", "Pd", "Pd", "Pd", "Pd", "Pd", "Pd", "As", "Al", "Al", "Pd", "Pd", "Pd", "Al", "As", "As", "Pd", "Al", "Al", "As", "As", "As", "Al", "As", "As", "As", "Al", "Al", "Al", "Al", "Al", "Al", "As", "As", "As", "Al", "As", "Al", "As", "Al", "As", "Al", "As", "Al", "As", "Al", "As", "Al", "As", "Al", "As", "Al", "As", "Al", "As", "Al", "As", "Al", "As", "Al", "As", "Al", "As", "Al", "As", "Al", "As", "Al", "As", "Al", "As", "Al", "As", "Al", "As", "Al", "As", "As", "As", "As", "Al", "Al", "Pd", "Al", "Al", "Al", "As", "As", "Pd", "Al", "Al", "Pd", "Pd", "Pd", "Pd", "Al", "Al", "Pd", "Pd", "Sn", "Pd", "Sn", "Sn", "Pd", "Pd", "Pd", "Pd", "Pd", "Pd", "Pd", "Sn", "Pd", "Sn", "Pd", "Sn", "Pd", "Pd", "Pd", "Pd", "Pd", "Pd", "Pd", "Sn", "Pd", "Sn", "Pd", "Sn", "Pd", "Pd", "Pd", "Pd", "Pd", "Pd"], "cartesian_positions_angstrom": [[1.567, 3.169, -17.823], [-1.114, 2.203, -17.832], [-5.138, 5.05, -17.741], [0.151, 6.954, -17.773], [-3.887, 9.759, -17.77], [-2.468, 6.063, -17.738], [-3.178, 3.616, -16.504], [2.109, 5.658, -16.329], [-0.549, 4.626, -16.282], [-7.1, 6.313, -16.248], [-1.951, 8.521, -16.159], [-4.457, 7.297, -16.12], [-0.814, 2.326, -15.377], [-3.98, 9.724, -15.251], [-2.558, 5.823, -15.238], [1.586, 3.253, -15.036], [-4.61, 4.771, -14.422], [1.111, 7.775, -14.246], [0.569, 5.421, -14.121], [-6.011, 6.703, -13.977], [-1.326, 7.517, -13.973], [3.462, 5.982, -13.83], [-6.02, 8.45, -12.062], [-2.063, 2.817, -12.063], [-4.062, 9.92, -12.102], [0.001, 4.203, -12.041], [-3.944, 4.421, -12.042], [-1.93, 8.707, -11.905], [2.008, 7.072, -10.051], [-6.055, 7.062, -10.033], [-1.968, 7.148, -10.009], [-0.0, 5.664, -10.043], [-4.035, 11.298, -10.06], [-3.985, 5.775, -10.022], [-2.009, 2.832, -8.04], [-6.031, 8.506, -8.038], [-1.99, 8.544, -8.002], [-3.995, 4.282, -8.047], [-0.005, 4.254, -8.029], [-4.022, 9.923, -8.023], [-4.014, 5.676, -6.021], [-2.007, 7.095, -6.021], [-8.028, 5.676, -6.021], [-6.021, 7.095, -6.021], [0.0, 5.676, -6.021], [-2.007, 1.419, -6.021], [-2.007, 8.514, -4.014], [-4.014, 4.257, -4.014], [-6.021, 8.514, -4.014], [-4.014, 9.934, -4.014], [-2.007, 2.838, -4.014], [0.0, 4.257, -4.014], [-4.014, 5.676, -2.007], [-2.007, 7.095, -2.007], [0.0, 0.0, -2.007], [-6.021, 7.095, -2.007], [0.0, 5.676, -2.007], [-2.007, 1.419, -2.007], [-2.007, 8.514, 0.0], [-4.014, 4.257, 0.0], [-6.021, 8.514, 0.0], [-4.014, 9.934, 0.0], [-2.007, 2.838, 0.0], [0.0, 4.257, 0.0], [-4.014, 5.676, 2.007], [-2.007, 7.095, 2.007], [-8.028, 5.676, 2.007], [-6.021, 7.095, 2.007], [0.0, 5.676, 2.007], [-2.007, 1.419, 2.007], [-2.007, 8.514, 4.014], [-4.014, 4.257, 4.014], [2.007, 2.838, 4.014], [-4.014, 9.934, 4.014], [-2.007, 2.838, 4.014], [0.0, 4.257, 4.014], [-4.014, 5.676, 6.021], [-2.007, 7.095, 6.021], [-8.028, 5.676, 6.021], [-6.021, 7.095, 6.021], [0.0, 5.676, 6.021], [-2.007, 1.419, 6.021], [-0.19, 4.042, 7.821], [-3.942, 9.893, 8.127], [-4.003, 4.363, 8.179], [-6.024, 8.518, 8.046], [-1.88, 8.463, 8.096], [1.918, 5.737, 8.265], [-2.265, 2.644, 8.172], [-0.154, 5.796, 9.553], [3.596, 5.957, 10.07], [-6.406, 7.471, 10.249], [-2.215, 7.309, 10.313], [1.525, 7.384, 10.506], [-3.162, 4.42, 10.691], [-0.514, 3.156, 10.767], [1.708, 4.397, 11.109], [-3.332, 9.653, 10.93], [-1.054, 5.413, 11.721], [-0.833, 8.787, 11.815], [-4.561, 7.723, 12.039], [2.387, 6.246, 12.708], [-3.569, 5.653, 12.929], [-2.055, 2.98, 12.882], [-6.153, 5.001, 13.292], [-4.665, 9.785, 13.451], [0.649, 3.367, 13.523], [-0.371, 7.084, 13.718], [-5.35, 7.301, 14.559], [-2.647, 8.202, 14.639], [-0.05, 0.996, 14.646], [-1.359, 4.813, 14.794], [-4.019, 3.748, 14.895], [1.418, 5.584, 14.984], [-6.142, 5.059, 16.116], [-4.668, 9.731, 16.216], [0.666, 3.192, 16.258], [-2.004, 2.354, 16.217], [-0.635, 7.04, 16.388], [-3.396, 6.076, 16.229], [-5.395, 7.398, 17.592], [-2.723, 8.41, 17.626], [1.294, 5.536, 17.751], [-0.078, 0.802, 17.579], [-4.095, 3.755, 17.716], [-1.397, 4.637, 17.616], [-4.717, 9.787, 19.051], [0.638, 3.18, 19.036], [-2.059, 2.274, 19.052], [-0.688, 7.017, 19.12], [-3.366, 6.075, 19.077], [-6.077, 5.104, 19.042], [-0.033, 0.846, 20.44], [-5.365, 7.438, 20.514], [-1.327, 4.65, 20.404], [1.337, 5.59, 20.534], [-2.693, 8.399, 20.522], [-4.025, 3.738, 20.566]]}, "structure_relaxed_in_r2scan": {"lattice_angstrom": [[4.014, 5.676, 0.0], [-8.028, 5.676, 0.0], [1.794, 0.973, 39.684]], "species": ["Sn", "Pd", "Sn", "Sn", "Pd", "Pd", "Pd", "Pd", "Pd", "Pd", "Pd", "Pd", "As", "Al", "Al", "Pd", "Pd", "Pd", "Al", "As", "As", "Pd", "Al", "Al", "As", "As", "As", "Al", "As", "As", "As", "Al", "Al", "Al", "Al", "Al", "Al", "As", "As", "As", "Al", "As", "Al", "As", "Al", "As", "Al", "As", "Al", "As", "Al", "As", "Al", "As", "Al", "As", "Al", "As", "Al", "As", "Al", "As", "Al", "As", "Al", "As", "Al", "As", "Al", "As", "Al", "As", "Al", "As", "Al", "As", "Al", "As", "Al", "As", "Al", "As", "As", "As", "As", "Al", "Al", "Pd", "Al", "Al", "Al", "As", "As", "Pd", "Al", "Al", "Pd", "Pd", "Pd", "Pd", "Al", "Al", "Pd", "Pd", "Sn", "Pd", "Sn", "Sn", "Pd", "Pd", "Pd", "Pd", "Pd", "Pd", "Pd", "Sn", "Pd", "Sn", "Pd", "Sn", "Pd", "Pd", "Pd", "Pd", "Pd", "Pd", "Pd", "Sn", "Pd", "Sn", "Pd", "Sn", "Pd", "Pd", "Pd", "Pd", "Pd", "Pd"], "cartesian_positions_angstrom": [[1.556, 3.168, -17.845], [-1.125, 2.218, -17.832], [-5.134, 5.075, -17.775], [0.15, 6.951, -17.795], [-3.926, 9.762, -17.794], [-2.464, 6.083, -17.744], [-3.207, 3.628, -16.529], [2.089, 5.659, -16.314], [-0.568, 4.623, -16.257], [-7.103, 6.266, -16.27], [-1.972, 8.554, -16.205], [-4.453, 7.287, -16.133], [-0.809, 2.296, -15.366], [-4.018, 9.728, -15.277], [-2.565, 5.807, -15.245], [1.576, 3.228, -15.079], [-4.578, 4.697, -14.365], [1.103, 7.798, -14.243], [0.594, 5.42, -14.126], [-5.956, 6.699, -13.984], [-1.339, 7.567, -14.014], [3.502, 6.003, -13.825], [-6.022, 8.426, -12.067], [-2.003, 2.784, -12.072], [-4.075, 9.92, -12.083], [0.019, 4.215, -12.045], [-3.917, 4.355, -11.995], [-1.954, 8.688, -11.918], [2.015, 7.078, -10.035], [-6.059, 7.07, -10.018], [-1.972, 7.136, -10.014], [0.008, 5.665, -10.05], [-4.036, 11.298, -10.045], [-3.996, 5.775, -10.019], [-2.009, 2.838, -8.038], [-6.036, 8.51, -8.03], [-1.991, 8.536, -8.012], [-3.999, 4.281, -8.044], [-0.006, 4.263, -8.028], [-4.021, 9.918, -8.013], [-4.014, 5.676, -6.021], [-2.007, 7.095, -6.021], [-8.028, 5.676, -6.021], [-6.021, 7.095, -6.021], [0.0, 5.676, -6.021], [-2.007, 1.419, -6.021], [-2.007, 8.514, -4.014], [-4.014, 4.257, -4.014], [-6.021, 8.514, -4.014], [-4.014, 9.934, -4.014], [-2.007, 2.838, -4.014], [0.0, 4.257, -4.014], [-4.014, 5.676, -2.007], [-2.007, 7.095, -2.007], [0.0, 0.0, -2.007], [-6.021, 7.095, -2.007], [0.0, 5.676, -2.007], [-2.007, 1.419, -2.007], [-2.007, 8.514, 0.0], [-4.014, 4.257, 0.0], [-6.021, 8.514, 0.0], [-4.014, 9.934, 0.0], [-2.007, 2.838, 0.0], [0.0, 4.257, 0.0], [-4.014, 5.676, 2.007], [-2.007, 7.095, 2.007], [-8.028, 5.676, 2.007], [-6.021, 7.095, 2.007], [0.0, 5.676, 2.007], [-2.007, 1.419, 2.007], [-2.007, 8.514, 4.014], [-4.014, 4.257, 4.014], [2.007, 2.838, 4.014], [-4.014, 9.934, 4.014], [-2.007, 2.838, 4.014], [0.0, 4.257, 4.014], [-4.014, 5.676, 6.021], [-2.007, 7.095, 6.021], [-8.028, 5.676, 6.021], [-6.021, 7.095, 6.021], [0.0, 5.676, 6.021], [-2.007, 1.419, 6.021], [-0.177, 4.036, 7.788], [-3.948, 9.902, 8.106], [-3.999, 4.376, 8.174], [-6.026, 8.519, 8.044], [-1.89, 8.497, 8.075], [1.977, 5.798, 8.279], [-2.242, 2.659, 8.187], [-0.085, 5.724, 9.569], [3.589, 5.949, 10.114], [-6.41, 7.477, 10.258], [-2.151, 7.411, 10.315], [1.499, 7.373, 10.539], [-3.177, 4.397, 10.68], [-0.539, 3.158, 10.822], [1.666, 4.408, 11.147], [-3.337, 9.657, 11.029], [-1.131, 5.474, 11.68], [-0.799, 8.804, 11.878], [-4.58, 7.723, 12.064], [2.379, 6.266, 12.744], [-3.596, 5.674, 12.943], [-2.035, 3.013, 12.87], [-6.153, 4.984, 13.354], [-4.683, 9.793, 13.472], [0.633, 3.387, 13.584], [-0.376, 7.038, 13.733], [-5.37, 7.31, 14.582], [-2.659, 8.19, 14.671], [-0.056, 0.991, 14.69], [-1.383, 4.805, 14.812], [-4.015, 3.723, 14.911], [1.426, 5.58, 15.044], [-6.141, 5.069, 16.146], [-4.658, 9.712, 16.227], [0.68, 3.174, 16.305], [-2.005, 2.344, 16.245], [-0.636, 7.032, 16.395], [-3.41, 6.068, 16.254], [-5.391, 7.393, 17.622], [-2.719, 8.403, 17.64], [1.283, 5.527, 17.79], [-0.088, 0.793, 17.612], [-4.097, 3.745, 17.724], [-1.402, 4.626, 17.61], [-4.72, 9.778, 19.063], [0.637, 3.164, 19.064], [-2.062, 2.27, 19.065], [-0.686, 7.007, 19.12], [-3.361, 6.065, 19.088], [-6.079, 5.098, 19.04], [-0.034, 0.843, 20.456], [-5.359, 7.424, 20.528], [-1.321, 4.636, 20.398], [1.341, 5.58, 20.569], [-2.684, 8.389, 20.516], [-4.029, 3.736, 20.572]]}}, {"contact_face": "(100)", "contact_strains_percent": [6.4, 0.3], "area_angstrom2": 68.4, "formula": "Al39As37Pd46Sn12", "electron_barrier_eV": 0.98, "hole_barrier_eV": 1.02, "interface_energy_J_per_m2": 0.49, "rough_electron_barriers_at_the_semiconductors_upper_and_lower_faces_from_the_field_in_its_middle_eV": [0.88, 1.07], "depth_of_the_deepest_atom_whose_bonding_differs_from_the_bulks_angstrom": 4.1, "k_mesh": [6, 2, 1], "largest_force_eV_per_angstrom": 0.073, "relaxation_settled": true, "thickest_mixed_layer_angstrom": 2.1, "contact_atoms": 58, "contact_atoms_over_3.6_angstrom_from_the_semiconductors": 31, "structure_from_the_learned_potential": {"lattice_angstrom": [[0.0, 5.676, 0.0], [-12.041, 0.0, 0.0], [0.723, -1.213, 38.326]], "species": ["Sn", "Sn", "Sn", "Pd", "Pd", "Pd", "Sn", "Pd", "Pd", "Pd", "Pd", "Pd", "Pd", "Pd", "Al", "Al", "As", "Pd", "Al", "Al", "Al", "Pd", "Pd", "As", "As", "As", "Al", "Al", "Al", "Al", "As", "As", "As", "Al", "As", "Al", "As", "Al", "As", "Al", "As", "Al", "As", "Al", "As", "Al", "As", "Al", "As", "Al", "As", "Al", "As", "Al", "As", "Al", "As", "Al", "As", "Al", "As", "Al", "As", "Al", "As", "Al", "As", "Al", "As", "Al", "As", "Al", "As", "Al", "As", "As", "As", "As", "Al", "Al", "Al", "Al", "Al", "As", "As", "Al", "As", "Pd", "As", "As", "Pd", "As", "Al", "Al", "Al", "Pd", "Pd", "Pd", "Pd", "Pd", "Pd", "Pd", "Sn", "Pd", "Sn", "Sn", "Pd", "Pd", "Sn", "Pd", "Pd", "Pd", "Pd", "Pd", "Pd", "Pd", "Pd", "Pd", "Pd", "Pd", "Pd", "Pd", "Sn", "Sn", "Sn", "Sn", "Pd", "Pd", "Pd", "Pd", "Pd", "Pd", "Pd", "Pd"], "cartesian_positions_angstrom": [[-9.693, 5.652, -14.926], [-3.52, 5.526, -14.875], [-12.489, 2.782, -14.933], [-6.227, 5.648, -14.805], [-9.773, 2.853, -14.896], [-3.403, 2.642, -14.63], [-6.216, 2.876, -14.793], [-0.428, 5.632, -14.52], [-4.944, 4.354, -12.681], [-8.019, 4.355, -13.079], [-7.983, 1.514, -13.296], [-5.158, 1.478, -12.558], [-10.379, 0.158, -12.308], [-2.609, 0.272, -12.487], [-10.061, 2.861, -12.389], [-2.88, 2.994, -12.208], [-12.558, 4.558, -12.212], [-0.489, 2.094, -12.4], [-6.767, 3.075, -11.396], [-8.001, 6.046, -11.114], [-4.124, 5.546, -10.449], [-8.924, 3.932, -10.409], [-4.486, 3.05, -10.241], [-6.135, 1.14, -9.714], [-10.039, 1.532, -10.059], [-2.119, 1.48, -10.095], [-0.034, 5.788, -10.065], [-6.009, 2.9, -7.937], [-9.965, 2.918, -7.958], [-1.99, 2.872, -8.01], [-3.948, 4.318, -8.071], [-7.968, 4.306, -8.068], [-12.019, 4.291, -8.074], [0.0, 0.0, -6.021], [-2.007, 1.419, -6.021], [-8.028, 0.0, -6.021], [-10.034, 1.419, -6.021], [-4.014, 0.0, -6.021], [-6.021, 1.419, -6.021], [-10.034, 2.838, -4.014], [0.0, 4.257, -4.014], [-6.021, 2.838, -4.014], [-8.028, 4.257, -4.014], [-2.007, 2.838, -4.014], [-4.014, 4.257, -4.014], [-8.028, 0.0, -2.007], [-10.034, 1.419, -2.007], [-4.014, 0.0, -2.007], [-6.021, 1.419, -2.007], [0.0, 0.0, -2.007], [-2.007, 1.419, -2.007], [-6.021, 2.838, 0.0], [-8.028, 4.257, 0.0], [-2.007, 2.838, 0.0], [-4.014, 4.257, 0.0], [-10.034, 2.838, 0.0], [-12.041, 4.257, 0.0], [-4.014, 0.0, 2.007], [-6.021, 1.419, 2.007], [0.0, 0.0, 2.007], [-2.007, 1.419, 2.007], [-8.028, 0.0, 2.007], [-10.034, 1.419, 2.007], [-2.007, 2.838, 4.014], [-4.014, 4.257, 4.014], [-10.034, 2.838, 4.014], [0.0, 4.257, 4.014], [-6.021, 2.838, 4.014], [-8.028, 4.257, 4.014], [0.0, 0.0, 6.021], [-2.007, 1.419, 6.021], [-8.028, 0.0, 6.021], [-10.034, 1.419, 6.021], [-4.014, 0.0, 6.021], [-6.021, 1.419, 6.021], [-3.992, 4.176, 7.927], [-8.073, 4.248, 7.998], [0.003, 4.277, 8.1], [-6.05, 2.885, 7.98], [-10.072, 2.82, 8.053], [-1.969, 2.808, 8.07], [-4.062, 5.661, 9.802], [-8.023, 5.724, 9.937], [-6.008, 1.458, 9.953], [-2.046, 1.35, 10.098], [-12.014, 5.659, 10.176], [-9.979, 1.534, 10.179], [-9.502, 3.597, 11.79], [-4.686, 4.435, 11.842], [-7.204, 4.574, 11.999], [-11.584, 1.716, 12.193], [-11.913, 4.321, 12.335], [-5.847, 1.644, 12.417], [-2.486, 1.624, 12.521], [-9.262, 1.771, 13.296], [-4.179, 3.012, 13.706], [-4.202, 5.895, 13.712], [-7.286, 3.08, 13.946], [-10.29, 5.381, 13.861], [-7.323, 0.277, 13.991], [-1.152, 5.813, 14.018], [-1.188, 3.035, 14.047], [-11.679, 1.536, 15.795], [-8.981, 1.608, 15.823], [-5.673, 1.617, 15.809], [-2.834, 4.436, 15.795], [-2.887, 1.597, 15.77], [-5.626, 4.442, 15.818], [-8.828, 4.391, 15.915], [-11.614, 4.297, 15.989], [-1.258, 5.847, 17.575], [-10.214, 2.978, 17.978], [-7.251, 5.836, 17.634], [-4.275, 2.989, 17.847], [-4.259, 5.835, 17.832], [-1.314, 2.982, 17.633], [-10.241, 5.831, 17.909], [-7.244, 2.982, 17.655], [-2.636, 1.549, 19.653], [-11.967, 4.416, 19.625], [-8.589, 1.556, 19.745], [-5.865, 4.42, 19.695], [-2.685, 4.412, 19.621], [-11.914, 1.562, 19.62], [-8.621, 4.421, 19.723], [-5.825, 1.567, 19.694], [-1.246, 5.774, 21.68], [-10.36, 3.024, 21.424], [-7.197, 5.858, 21.798], [-4.192, 2.973, 21.474], [-4.206, 5.839, 21.498], [-1.258, 2.969, 21.693], [-10.354, 5.819, 21.457], [-7.211, 3.017, 21.776]]}, "structure_relaxed_in_r2scan": {"lattice_angstrom": [[0.0, 5.676, 0.0], [-12.041, 0.0, 0.0], [0.741, -1.157, 38.315]], "species": ["Sn", "Sn", "Sn", "Pd", "Pd", "Pd", "Sn", "Pd", "Pd", "Pd", "Pd", "Pd", "Pd", "Pd", "Al", "Al", "As", "Pd", "Al", "Al", "Al", "Pd", "Pd", "As", "As", "As", "Al", "Al", "Al", "Al", "As", "As", "As", "Al", "As", "Al", "As", "Al", "As", "Al", "As", "Al", "As", "Al", "As", "Al", "As", "Al", "As", "Al", "As", "Al", "As", "Al", "As", "Al", "As", "Al", "As", "Al", "As", "Al", "As", "Al", "As", "Al", "As", "Al", "As", "Al", "As", "Al", "As", "Al", "As", "As", "As", "As", "Al", "Al", "Al", "Al", "Al", "As", "As", "Al", "As", "Pd", "As", "As", "Pd", "As", "Al", "Al", "Al", "Pd", "Pd", "Pd", "Pd", "Pd", "Pd", "Pd", "Sn", "Pd", "Sn", "Sn", "Pd", "Pd", "Sn", "Pd", "Pd", "Pd", "Pd", "Pd", "Pd", "Pd", "Pd", "Pd", "Pd", "Pd", "Pd", "Pd", "Sn", "Sn", "Sn", "Sn", "Pd", "Pd", "Pd", "Pd", "Pd", "Pd", "Pd", "Pd"], "cartesian_positions_angstrom": [[-9.712, 5.612, -14.928], [-3.516, 5.518, -14.867], [-12.526, 2.76, -14.95], [-6.205, 5.652, -14.818], [-9.792, 2.761, -14.901], [-3.424, 2.608, -14.63], [-6.219, 2.853, -14.759], [-0.429, 5.64, -14.544], [-4.889, 4.36, -12.695], [-7.992, 4.368, -13.111], [-7.983, 1.491, -13.276], [-5.153, 1.466, -12.54], [-10.358, 0.106, -12.305], [-2.58, 0.331, -12.484], [-10.002, 2.896, -12.38], [-2.85, 2.964, -12.191], [-12.569, 4.552, -12.186], [-0.376, 2.093, -12.432], [-6.736, 3.094, -11.455], [-8.052, 6.096, -11.083], [-4.119, 5.548, -10.455], [-8.852, 3.949, -10.423], [-4.506, 3.053, -10.243], [-6.137, 1.12, -9.729], [-10.098, 1.581, -10.043], [-2.112, 1.446, -10.067], [-0.033, 5.758, -10.051], [-6.012, 2.892, -7.961], [-9.985, 2.917, -7.949], [-1.999, 2.873, -8.011], [-3.958, 4.32, -8.066], [-7.989, 4.28, -8.045], [-12.026, 4.289, -8.051], [0.0, 0.0, -6.021], [-2.007, 1.419, -6.021], [-8.028, 0.0, -6.021], [-10.034, 1.419, -6.021], [-4.014, 0.0, -6.021], [-6.021, 1.419, -6.021], [-10.034, 2.838, -4.014], [0.0, 4.257, -4.014], [-6.021, 2.838, -4.014], [-8.028, 4.257, -4.014], [-2.007, 2.838, -4.014], [-4.014, 4.257, -4.014], [-8.028, 0.0, -2.007], [-10.034, 1.419, -2.007], [-4.014, 0.0, -2.007], [-6.021, 1.419, -2.007], [0.0, 0.0, -2.007], [-2.007, 1.419, -2.007], [-6.021, 2.838, 0.0], [-8.028, 4.257, 0.0], [-2.007, 2.838, 0.0], [-4.014, 4.257, 0.0], [-10.034, 2.838, 0.0], [-12.041, 4.257, 0.0], [-4.014, 0.0, 2.007], [-6.021, 1.419, 2.007], [0.0, 0.0, 2.007], [-2.007, 1.419, 2.007], [-8.028, 0.0, 2.007], [-10.034, 1.419, 2.007], [-2.007, 2.838, 4.014], [-4.014, 4.257, 4.014], [-10.034, 2.838, 4.014], [0.0, 4.257, 4.014], [-6.021, 2.838, 4.014], [-8.028, 4.257, 4.014], [0.0, 0.0, 6.021], [-2.007, 1.419, 6.021], [-8.028, 0.0, 6.021], [-10.034, 1.419, 6.021], [-4.014, 0.0, 6.021], [-6.021, 1.419, 6.021], [-3.997, 4.178, 7.921], [-8.067, 4.252, 7.993], [-0.003, 4.28, 8.1], [-6.048, 2.881, 7.987], [-10.068, 2.83, 8.054], [-1.976, 2.807, 8.071], [-4.079, 5.666, 9.797], [-8.026, 5.729, 9.93], [-6.025, 1.463, 9.957], [-2.06, 1.345, 10.087], [-12.032, 5.649, 10.186], [-9.996, 1.508, 10.138], [-9.494, 3.542, 11.732], [-4.73, 4.408, 11.813], [-7.237, 4.577, 11.99], [-11.535, 1.694, 12.21], [-11.952, 4.335, 12.366], [-5.86, 1.668, 12.432], [-2.441, 1.627, 12.523], [-9.296, 1.815, 13.367], [-4.146, 3.0, 13.679], [-4.168, 5.891, 13.66], [-7.319, 3.096, 13.972], [-10.214, 5.339, 13.821], [-7.335, 0.299, 13.982], [-1.132, 5.825, 14.028], [-1.179, 3.013, 14.07], [-11.688, 1.519, 15.856], [-8.991, 1.586, 15.852], [-5.682, 1.61, 15.826], [-2.82, 4.427, 15.778], [-2.92, 1.581, 15.766], [-5.6, 4.432, 15.835], [-8.798, 4.406, 15.981], [-11.579, 4.313, 15.981], [-1.294, 5.831, 17.578], [-10.203, 2.982, 17.993], [-7.23, 5.836, 17.669], [-4.263, 2.993, 17.854], [-4.267, 5.844, 17.851], [-1.308, 2.974, 17.595], [-10.234, 5.827, 17.95], [-7.244, 2.967, 17.658], [-2.619, 1.566, 19.632], [-11.983, 4.404, 19.617], [-8.572, 1.561, 19.759], [-5.869, 4.401, 19.703], [-2.698, 4.409, 19.628], [-11.913, 1.573, 19.622], [-8.612, 4.419, 19.755], [-5.81, 1.589, 19.722], [-1.247, 5.795, 21.658], [-10.374, 3.023, 21.436], [-7.156, 5.865, 21.784], [-4.18, 2.964, 21.485], [-4.188, 5.841, 21.46], [-1.27, 2.98, 21.691], [-10.371, 5.818, 21.43], [-7.211, 3.027, 21.815]]}}], "notes_on_the_results": {"notes": ["in 2 of its 3 cells the two crystals have mixed, so the interface isn't abrupt: the barrier there is that of the mixed layer found, and not of the contact's own crystal and face, and the interface energy includes the heat of that reaction, as far as this thin cell and short search let it go", "the search could add or remove atoms at the chemical potentials given, as if from a reservoir, and the interface energy includes what that gained; had the two crystals been their only source, with pure elements left over, the same cells would give 1.11 J/m², or less if those elements reacted in turn"]}, "run_times": ["structure search with the learned potential PET-MAD, 3 runs (90 to 138 atoms): 455 to 707 s each on 16 vCPUs (AMD EPYC, Intel Xeon).", "r²SCAN relaxation in our DFT code, 3 runs (90 to 138 atoms): 54 to 153 s each on 16 vCPUs (AMD EPYC, Intel Xeon).", "r²SCAN single point in our DFT code (90 atoms): 268 s on 16 vCPUs (AMD EPYC).", "r²SCAN single point in our DFT code, 2 runs (134 to 138 atoms): 283 to 305 s each on 16 vCPUs (AMD EPYC, Intel Xeon)."]}